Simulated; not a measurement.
{"formula": "Cs2RbInBi2", "space_group": "Ibam", "property": "electric field gradients and quadrupole couplings", "method": {"name": "r²SCAN+rVV10", "program": "dft", "known_error": "In our tests on 74 crystals, 83 quadrupole couplings of various elements lay typically 10% from the measured ones, and within 25% four times in five, though small ones can be far off."}, "notes": ["The gradients are for atoms at rest. Vzz is the tensor's principal value of largest size. A coupling is the size of eQVzz/h, for the isotope's tabulated quadrupole moment Q (Stone, IAEA, INDC(NDS)-0833, 2021, and for Bi arXiv:2503.19488). The gradients are calculated with harder PAW data than usual, which can change the gradients at elements other than Bi by about a tenth.", "Spin–orbit coupling is left out, which can move the gradients at and beside In and Bi. In our tests it moved some heavy elements' by next to nothing, and Bi's in Bi₂Se₃ by over half.", "The remaining notes are on the crystal's structure and ground state.", "The ground state's two gaps alone don't show whether spin–orbit coupling has inverted the bands.", "Without spin–orbit coupling, the gap in r²SCAN+rVV10 of a compound of Pb, Bi or Po can be far wider than the real one, as it is in PbTe and Bi₂Te₃.", "With spin–orbit coupling a gap in r²SCAN+rVV10 is usually too narrow, unless the bands are inverted, so it needn't be nearer the real one than the gap without."], "values": {"sites": {"Cs": {"Vzz_1e21_V_per_m2": -7.84, "asymmetry": 0.53, "isotope": "133Cs", "quadrupole_coupling_size_MHz": 0.65, "highest_NQR_line_MHz": 0.135}, "Rb": {"Vzz_1e21_V_per_m2": -5.53, "asymmetry": 0.64, "isotope": "87Rb", "quadrupole_coupling_size_MHz": 17.9, "highest_NQR_line_MHz": 9.52}, "In": {"Vzz_1e21_V_per_m2": 0.87, "asymmetry": 0.69, "isotope": "115In", "quadrupole_coupling_size_MHz": 16.2, "highest_NQR_line_MHz": 2.59}, "Bi": {"Vzz_1e21_V_per_m2": -61.6, "asymmetry": 0.11, "Vzz_axis": "at 88° to its shortest bond (to In)", "isotope": "209Bi", "quadrupole_coupling_size_MHz": 628, "highest_NQR_line_MHz": 105}}}, "structure": {"cell": {"a": 8.485, "b": 16.808, "c": 7.76}, "sites": [["Cs", "8j", 0.2374, 0.3309, 0], ["Rb", "4a", 0, 0, 0.25], ["In", "4b", 0.5, 0, 0.25], ["Bi", "8j", 0.1895, 0.5978, 0]], "relaxed_in": "r²SCAN+rVV10", "starting_structure": "a calculated one from the Alexandria database"}, "ground_state": {"method": "r²SCAN+rVV10", "program": "dft", "energy_above_hull_meV_per_atom": 0, "magnetic_order": "none"}, "notes_on_the_results": {"notes": ["Among the atoms of Bi, Vzz lies along 2 different directions.", "By Löwdin's projections, Bi's p orbital along the axis of Vzz holds 1.52 electrons, and the two across it 1.17 each on average. These counts move charge from anions to cations, so they compare only between sites with like neighbours, and to about 0.03 electron. In our tests such counts followed large changes of a gradient, but not always those of about 10%."]}, "run_times": {"this_property": ["r²SCAN+rVV10 single point with electric field gradients (12 atoms, 75 k-points, 800 eV cutoff): 1.8 min on 4 vCPUs (AMD EPYC).", "r²SCAN+rVV10 single point (12 atoms, 75 k-points): 35 s on 4 vCPUs (AMD EPYC).", "Together these used 9.5 vCPU-minutes."]}}